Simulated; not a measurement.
{"formula": "Na2(OH)Cl", "space_group": "P2_1/m", "property": "orbital make-up of the electronic states", "method": {"name": "r²SCAN, with Löwdin's projections of the states", "program": "our DFT code", "known_error": "In our tests on 61 crystals, our DFT code and VASP agreed within 0.05 eV on a centre and 1 point on a share nine times in ten, but another choice of orbitals often changes a share by 10 to 60% of itself, and typically moves a centre by 0.1 eV, or by 0.3 for an early metal's d and 0.7 for a metal's p."}, "notes": ["Our DFT code projects the states on free atoms' orbitals, made orthogonal by Löwdin's method, and our own script averages over energy, so counts and shares are approximate.", "A shell's centre is the mean energy of the middle 80% of its filled states, over all its element's atoms, and its marks are the means around their 10% and 90% points. Its count includes its share of the bonds, so a formally empty shell has one too.", "What a shell has below the lowest energy that is counted, as in the 2s bands of N, O and F, is left out, so its count can be short.", "Energies are from the valence-band top, and states are counted down to −12 eV. A shell may have gaps between its marks, so its centre is a mean and needn't be a level. Weight in a distant band can pull a mark far out, and the centre too.", "The shares of the highest filled and the lowest empty state are means over any states that are degenerate with them. Those within 0.3 eV can differ, since a flatter band nearby can outweigh that state.", "The remaining notes are on the crystal's structure and ground state.", "The gap in r²SCAN is typically 20 to 30% too narrow, by our tests."], "caution": "Some of these results are doubtful; see the notes after them.", "values": {"filled_shells": {"O 2p": {"electrons_per_atom": 5.2, "centre_eV": -1.27, "lower_mark_eV": -4.3, "upper_mark_eV": -0.2}, "H 1s": {"electrons_per_atom": 0.3, "centre_eV": -4.23, "lower_mark_eV": -4.4, "upper_mark_eV": -4.1}, "Cl 3p": {"electrons_per_atom": 5.7, "centre_eV": -1.6, "lower_mark_eV": -2.2, "upper_mark_eV": -0.7}}, "shares_within_0.3_eV_of_the_valence_band_top_percent": {"O 2p": 88, "Cl 3p": 9, "the rest": 2}, "shares_within_0.3_eV_of_the_conduction_band_bottom_percent": {"H 1s": 4, "O 2p": 2, "Cl 3p": 2, "the rest": 93}, "shares_of_the_highest_filled_state_percent": {"O 2p": 90, "Cl 3p": 9, "the rest": 1}, "shares_of_the_lowest_empty_state_percent": {"H 1s": 4, "O 2p": 1, "the rest": 95}}, "structure": {"cell": {"a": 5.832, "b": 3.634, "c": 7.267, "beta": 102.1}, "sites": [["Na", "2e", 0.189, 0.25, 0.4392], ["Na", "2e", 0.2094, 0.25, 0.8712], ["O", "2e", 0.7977, 0.25, 0.3461], ["H", "2e", 0.6304, 0.25, 0.2997], ["Cl", "2e", 0.7089, 0.25, 0.8291]], "relaxed_in": "r²SCAN", "starting_structure": "a calculated one, made by putting other elements into a structure from the Materials Project or the Crystallography Open Database and relaxing it with the learned potential PET-OMat"}, "ground_state": {"method": "r²SCAN", "program": "our DFT code", "energy_above_hull_meV_per_atom": 2, "magnetic_order": "none"}, "notes_on_the_results": {"notes": ["The rest of the states lies in shells that aren't named, such as most elements' outer s, or in no orbital, as between the atoms. At the conduction-band bottom it is so large that the named shells are a poor description. Most metals' empty p shells aren't projected on, so their neighbours' counts and shares take in part of that weight."]}, "run_times": {"this_property": ["Our DFT code, r²SCAN single point with density of states (10 atoms, 140 k-points, 1,200-point k-mesh for the density of states): 10 s on 16 vCPUs (AMD EPYC)."]}}